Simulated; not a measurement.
{"formula": "Sr6Sn2NF", "space_group": "Fm-3m", "property": "band gap", "method": {"name": "HSE06, without phonons or spin–orbit coupling, but for the values that name the coupling", "program": "dft"}, "notes": ["The change that spin–orbit coupling makes to the gap is from HSE06 made self-consistent with it.", "The gap with the coupling is the one to compare with measurement.", "In our tests on 16 gaps under 4 eV, HSE06 with the coupling was 0.2 eV narrower than measured on average, and it can be 1 eV narrower in an ionic crystal.", "The remaining notes are on the crystal's structure and ground state.", "The ground state's two gaps alone don't show whether spin–orbit coupling has inverted the bands."], "caution": "Some of these results are doubtful; see the notes after them.", "values": {"band_gap_eV": 0.32, "gap_type": "direct", "valence_top_at": "Γ", "conduction_bottom_at": "Γ", "least_direct_gap_eV": 0.32, "band_gap_with_spin_orbit_eV": 0.19, "least_direct_gap_with_spin_orbit_eV": 0.19}, "structure": {"cell": {"a": 10.383}, "sites": [["Sr", "24e", 0.2422, 0, 0], ["Sn", "8c", 0.25, 0.25, 0.25], ["N", "4a", 0, 0, 0], ["F", "4b", 0.5, 0.5, 0.5]], "relaxed_in": "r²SCAN+rVV10", "starting_structure": "a calculated one from the Materials Project"}, "ground_state": {"method": "r²SCAN+rVV10", "program": "dft", "energy_above_hull_meV_per_atom": 0, "band_gap_eV": 0.17, "band_gap_with_spin_orbit_eV": 0.06, "magnetic_order": "none"}, "notes_on_the_results": {"notes": ["In so narrow a gap the coupling may have inverted the bands, which this calculation doesn't check."], "on_the_method": {"known_error": "In our tests on 27 semiconductors to which it gave under 1 eV, HSE06 missed the measured gap by 0.2 eV on average."}}, "run_times": {"this_property": ["HSE06 single point (10 atoms, 4×4×4 k-mesh): 11 s on 16 vCPUs (AMD EPYC).", "HSE06 single point with band energies, 3 runs (10 atoms, 4×4×4 k-mesh, bands at 2 k-points): 17 to 23 s each on 16 vCPUs, summing to 59 s.", "HSE06+SOC single point (10 atoms, 4×4×4 k-mesh): 94 s on 16 vCPUs (AMD EPYC).", "HSE06+SOC single point with band energies, 4 runs (10 atoms, 4×4×4 k-mesh, bands at 2 k-points): 1.7 to 2.0 min each on 32 vCPUs (AMD EPYC), summing to 7.7 min.", "Together these used 4.8 vCPU-hours."]}}